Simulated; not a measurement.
{"formula": "C22H42N4NiO6", "space_group": "P-1", "property": "magnetic ground state among collinear orders", "method": {"name": "r²SCAN+rVV10", "program": "dft", "known_error": "On insulators without a U in our tests, it told rightly whether a magnet has a net moment or is an antiferromagnet in 124 of 135, missed measured ordered moments by 0.4 μB on average, and gave an order to 9 of 22 that really have none. Its competing phases and elements may have used any of our builds. Put on one zero, their energies agreed within 0.13 meV per atom in nine of ten, but about one magnetic run in fifty ended in another state."}, "notes": ["The moments are spins alone, and a site's is that within a sphere whose radius is about 0.4 of its atom's shortest bond.", "Without a U, the gap in r²SCAN+rVV10 of a compound with moments on an open d shell can be several times too narrow."], "caution": "Some of these results are doubtful; see the notes after them.", "values": {"magnetic_order": "ferromagnetic", "kind_of_order_is_decided_in_this_method": false, "net_moment_μB_per_formula_unit": 2.0, "magnetisation_T": 0.041, "site_moments_μB": {"Ni": 1.6}, "list_of_orders": [{"order": "spins opposed in all of the Ni–Ni pairs at 7.11 Å, none at 9.17 Å and all at 10.13 Å", "energy_meV_per_magnetic_atom": -0.1}, {"order": "spins opposed in none of the Ni–Ni pairs at 7.11 Å, all at 9.17 Å and none at 10.13 Å", "energy_meV_per_magnetic_atom": -0.1}, {"order": "spins opposed in all of the Ni–Ni pairs at 7.11 Å, none at 9.17 Å and none at 10.13 Å", "energy_meV_per_magnetic_atom": -0.1}, {"order": "spins opposed in all of the Ni–Ni pairs at 7.11 Å, all at 9.17 Å and all at 10.13 Å", "energy_meV_per_magnetic_atom": -0.1}, {"order": "parallel spins", "energy_meV_per_magnetic_atom": 0}]}, "structure": {"cell": {"a": 7.107, "b": 9.167, "c": 10.127, "alpha": 107.31, "beta": 98.51, "gamma": 109.13}, "sites": [["N", "2i", 0.0307, 0.8213, 0.8331], ["N", "2i", 0.0805, 0.9145, 0.1614], ["H", "2i", 0.0592, 0.18, 0.8574], ["H", "2i", 0.0033, 0.623, 0.9766], ["H", "2i", 0.0692, 0.9747, 0.378], ["H", "2i", 0.108, 0.2777, 0.2027], ["H", "2i", 0.0926, 0.8377, 0.5073], ["H", "2i", 0.1095, 0.6683, 0.2543], ["H", "2i", 0.1693, 0.7177, 0.592], ["H", "2i", 0.167, 0.452, 0.6012], ["H", "2i", 0.2019, 0.4485, 0.4328], ["H", "2i", 0.2103, 0.9948, 0.7638], ["H", "2i", 0.1994, 0.6678, 0.786], ["H", "2i", 0.2536, 0.627, -0.0001], ["H", "2i", 0.2955, 0.2327, 0.5908], ["H", "2i", 0.3188, 0.8538, 0.3715], ["H", "2i", 0.3428, 0.8724, 0.909], ["H", "2i", 0.3702, 0.2401, 0.3007], ["H", "2i", 0.3666, 0.7002, 0.2449], ["H", "2i", 0.3828, 0.9358, 0.1622], ["H", "2i", 0.4357, 0.1219, 0.3925], ["H", "2i", 0.4486, 0.473, 0.8794], ["H", "2i", 0.4797, 0.3969, 0.5666], ["Ni", "1a", 0, 0, 0], ["C", "2i", 0.0513, 0.7678, 0.5769], ["C", "2i", 0.0587, 0.8908, 0.7195], ["C", "2i", 0.1065, 0.0383, 0.3028], ["C", "2i", 0.1637, 0.3701, 0.4966], ["C", "2i", 0.1662, 0.7051, -0.0011], ["C", "2i", 0.1947, 0.7669, 0.8765], ["C", "2i", 0.2343, 0.8385, 0.1496], ["C", "2i", 0.259, 0.7613, 0.2622], ["C", "2i", 0.3227, 0.1759, 0.3731], ["C", "2i", 0.326, 0.2972, 0.5157], ["C", "2i", 0.3781, 0.2936, 0.0298], ["O", "2i", 0.3107, 0.1577, 0.0473], ["O", "2i", 0.3427, 0.3121, 0.9106], ["O", "2i", 0.5057, 0.5723, 0.8513]], "relaxed_in": "r²SCAN+rVV10", "starting_structure": "a measured one from the Crystallography Open Database"}, "ground_state": {"method": "r²SCAN+rVV10", "program": "dft", "energy_above_hull_meV_per_atom": 79}, "notes_on_the_results": {"notes": ["By their coarse meshes of k-points, the list's energies can be several meV off.", "Its volume ends 6% smaller than in the measured structure from which it began. The calculation leaves out thermal and zero-point expansion.", "The magnetic order is undecided, since the lowest states are too close to rank with confidence. One of them has opposed spins and no net moment, and the values are for another. The spins lie 7.1 Å or more apart and hardly couple, so they would be paramagnetic at all but the lowest temperatures.", "This is the lowest state found from nine collinear starts. The list's distances and energies, per Ni, are from rougher runs with fewer k-points, on the structure relaxed from parallel spins. With the full k-points, and relaxed only where that promised a gain, the best other state lies within 0.1 meV per Ni of it. The gap depends on the order: in r²SCAN+rVV10 and on the same k-points, another state, with opposed spins and no net moment, has a gap that is 0.06 eV wider. The list leaves out further states, from −0.1 up.", "Removing the spin costs 1.6 eV with no atom moved, so that wasn't relaxed."]}}